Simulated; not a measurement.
{"formula": "VOF3", "space_group": "P2_1/c", "property": "point defect", "of": {"defect": "F vacancy", "site": ["F", "4e", 0.4105, 0.6105, 0.8146]}, "method": {"name": "DD-RSH-CAM supercell at one k-point, with the atoms held where r²SCAN+rVV10 left them after a search in PBEsol, and corrected for its size", "program": "VASP 6.6.1, with our DFT code for the band gap and the permittivities, and pydefect 0.10.1 for the correction", "known_error": "Seven anion vacancies' levels were 0.2 eV from measured ones on average."}, "notes": ["VASP then ran DD-RSH-CAM on three of the defect's structures and on the perfect cell, with the atoms held. Those are the states that were stable in r²SCAN or might become so, and the hybrid hasn't tested any other charge. The valence-band top is the perfect cell's highest level, moved by r²SCAN's step from its k-point to the true top, and the gap of 8.6 eV is DD-RSH-CAM's by our DFT code. DD-RSH-CAM's share of exact exchange falls from 100% at short range to 38% at long range, which is the inverse of the crystal's electronic permittivity, and is half way between at 0.3 Å. Where a band edge is made of d levels whose shell isn't full, DD-RSH-CAM's gap can be far too wide: by 1 to 3 eV in the monoxides from MnO to NiO (Liu et al., 2020, J. Phys.: Condens. Matter 32, 015502). In our tests it is 0.7 eV too wide in TiO₂, whose shell is empty, and in LiCoO₂, whose cobalt has no moment, it is 6.5 eV where HSE06 gives 4.2.", "The remaining notes are on the crystal's structure and ground state.", "In our tests on thirteen oxides of pentavalent V, the gap in r²SCAN was from 13% narrower than the measured one to 30% wider, and more often wider."], "caution": "Some of these results are doubtful; see the notes after them.", "values": {"stable_charges": null, "transition_levels": null}, "structure": {"cell": {"a": 5.483, "b": 4.991, "c": 9.255, "beta": 91.19}, "sites": [["V", "4e", 0.1746, 0.0836, 0.3758], ["O", "4e", 0.3029, 0.1664, 0.9406], ["F", "4e", 0.0478, 0.2066, 0.2102], ["F", "4e", 0.1537, 0.6365, 0.0458], ["F", "4e", 0.4105, 0.6105, 0.8146]], "relaxed_in": "r²SCAN+rVV10", "starting_structure": "a measured one from the Crystallography Open Database"}, "ground_state": {"method": "r²SCAN+rVV10", "program": "our DFT code", "energy_above_hull_meV_per_atom": 0, "magnetic_order": "none"}, "notes_on_the_results": {"notes": ["Charges from +1 to −1 were calculated, in a supercell of 80 atoms whose images lie 10.7 Å apart. There, at one mean-value k-point, away from Γ, VASP relaxed seven defect structures with PBEsol, and then, with r²SCAN+rVV10, the best at each charge that the defect held. A relaxation stops, often at its first step in the second functional, once it is predicted to gain under 4 meV more in the first or 8 meV in the second, and that gain is counted. One that runs out of steps may have up to 50 meV left. The size correction (after Kumagai and Oba) uses a static permittivity of 3.7 to 6.4 by axis. Of three sites it is on the one that is lowest at a charge of +1, by 0.02 and 0.08 eV in PBEsol. Its other charges were started only there, and on another site its levels may differ.", "Its levels in DD-RSH-CAM aren't settled, since not every run finished soundly.", "Counting from the valence-band top, the study from r²SCAN+rVV10's energies, in HSE06's gap of 5.4 eV, has (+1/0) at 3.24 eV; (0/−1) at 5.26 eV. That puts (+1/0) 2.16 eV and (0/−1) 0.14 eV below HSE06's conduction-band bottom.", "These further numbers aren't settled. By DD-RSH-CAM's own states, at +1 and 0, (+1/0) lies 3.47 eV above the valence-band top."]}, "run_times": {"this_property": ["Our DFT code, r²SCAN DFPT permittivity and Born charges with their ground state (20 atoms, 36 k-points, further k-points of its own for the field's response): 8 s on 16 vCPUs (AMD EPYC).", "Our DFT code, RPA@r²SCAN dielectric matrix at one q-point with its ground state (20 atoms, 4 k-points, 1,056 empty bands, 150 eV screening cutoff): 25 s on 16 vCPUs (AMD EPYC).", "Our DFT code, DD-RSH-CAM single point (20 atoms, 24 k-points): 60 s on 16 vCPUs (AMD EPYC).", "Our DFT code, DD-RSH-CAM's screened stand-in single point with band energies (20 atoms, 24 k-points, bands at 5 k-points): 2.0 min on 16 vCPUs (AMD EPYC).", "Our DFT code, r²SCAN single point (20 atoms, 36 k-points): 10 s on 4 vCPUs (AMD EPYC).", "Our DFT code, r²SCAN single point (20 atoms, 150 k-points): 8 s on 16 vCPUs (AMD EPYC).", "Our DFT code, r²SCAN single point with band energies, 2 runs (20 atoms, 36 k-points): 7 s (bands at 46 k-points) and 9 s (bands at 93 k-points) on 16 vCPUs (AMD EPYC).", "Our DFT code, r²SCAN single point with band energies (20 atoms, 72 k-points, bands at 4 k-points): 16 s on 4 vCPUs (AMD EPYC).", "Our DFT code, HSE06 single point with band energies (20 atoms, 24 k-points, bands at 5 k-points): 71 s on 16 vCPUs (AMD EPYC).", "Our DFT code, r²SCAN DFPT Γ-point phonons, permittivity and Born charges with their ground state (20 atoms, 36 k-points, further k-points of its own for the field's response): 46 s on 16 vCPUs (AMD EPYC).", "pydefect, finite-size charge corrections, 7 runs: 2 to 3 s each on 4 vCPUs, summing to 16 s.", "Its runs, timed or not, include those on the perfect crystal, and the semilocal search for the defect's structures."]}}